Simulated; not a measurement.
{"fragment": "SiF2", "formula": "SiF2", "face": "C54-TiSi₂(131)", "about": "Part of a network of reactions for the thermal atomic layer deposition of TiSi2 on itself. The slab was cut from the crystal at rev-vdW-DF2's lattice (a = 4.805, b = 8.267, c = 8.541 Å), and is 7.5 Å thick, with its lowest 50% of atoms held and Si and Ti outermost. In rev-vdW-DF2 its surface energy is 10% above that of the lowest face that was tried, (111), at chemical potentials midway between those of the film's equilibria with its two neighbouring solids. In rev-vdW-DF2's tests of this slab with Cl, CO and an adatom, a finer k-mesh than the energies' moved an energy of adsorption by up to 0.01 eV (0.8%), a wider cell (where the site was the same) by 0.008 eV (0.5%), and more held layers by 0.01 eV (0.7%), where the percentages are of those energies' mean size. By rev-vdW-DF2's static energies this ending would take up more Si even at the film's Si-poor limit, so a lone fragment here binds to a face that would probably be partly covered. The film is taken to be this form of the crystal, though it may grow in another, or be amorphous.", "method": "Plane-wave PAW DFT. rev-vdW-DF2 made the structures and vibrations, from starts that learned potentials proposed, and r²SCAN+rVV10, optB88-vdW and RPBE are single points on those structures. optB88-vdW is close kin to rev-vdW-DF2, so their agreement shows little, and RPBE has no dispersion, so it binds large fragments too weakly. A star marks what is adsorbed. Each fragment is alone in its cell on a clean face, where a film that grows is crowded and rough. Energies are electronic, with no zero-point energy unless they say so. The slab is Ti24Si48, with its lowest 36 atoms held, in a cell of 1.11 nm² by 25 Å, with a dipole correction. Its k-mesh is 2×2 shifted for structures and 3×3 shifted for energies, which are extrapolated from a Gaussian smearing of 0.2 eV. Each energy had a search for lower electronic states. rev-vdW-DF2's also tested for a magnet, and the other methods have spin only where it found one. Free molecules and solids were relaxed in rev-vdW-DF2 too, in cells and meshes of their own, and each method has one cutoff for them and the slab. Atoms count as bonded within 1.22 times the sum of their covalent radii plus 0.1 Å, and hollows of different stacking aren't told apart. Wavenumbers are with the slab held still, so by the reduced mass the stretch of a bond to one of its atoms is too low, by up to about half where that atom is much the lighter.", "search": "The learned potential PET-MAD relaxed 112 starts, which were made by docking it at random sites. It then tried 64 changes to the lowest. Another learned potential relaxed 144 more starts. DFT relaxed 4 of the proposed structures.", "known_errors": ["Against 9 binding energies of H, O and small molecules on Ru, Rh and Ir, derived from measurements, the mean absolute error was 0.33 eV (29% of the mean size) in rev-vdW-DF2, 0.49 (43%) in r²SCAN+rVV10, 0.33 (29%) in optB88-vdW and 0.29 (25%) in RPBE. In rev-vdW-DF2, all of them were too strong. RPBE's error is mostly that of NH₃ and two alkanes, which it binds too weakly or not at all. In rev-vdW-DF2, 7 differences between them of over 0.2 eV (0.61 on average) were 25% off, and 100% had the right sign. So rev-vdW-DF2 missed our pass mark (0.2 eV and 25%, with differences under 50% off and 85% right in sign). Trends between faces are barely tested. No measured case had a halogen, a precursor or a large ligand, or was on Mo or a compound.", "A random 75 early fragments were searched again, about three times as hard and from another seed. In rev-vdW-DF2 that found a state over 0.1 eV lower (3% of a mean formation energy) in 6 of them, by at most 0.8 eV. The larger ones among them had had about 50 to 65 starts on PET-MAD, where later ones have 112."], "first_starts_that_became_something_else_on_PET-MAD": {"SiF* + F*": 4, "2 F* + Si*": 3}, "adsorption_energy_eV": {"reaction": "SiF2(g) → SiF2*", "rev-vdW-DF2": -2.49, "r²SCAN+rVV10": -2.98, "optB88-vdW": -2.43, "RPBE": -1.97, "range": "1.01 eV, 41% of their mean size (0.55 eV without RPBE)", "signs": "agree"}, "formation_energy_eV": {"reaction": "2 HF(g) + SiH4(g) → SiF2* + 3 H2(g)", "rev-vdW-DF2": -3.59, "r²SCAN+rVV10": -3.84, "optB88-vdW": -3.63, "RPBE": -2.86, "range": "0.98 eV, 28% of their mean size (0.25 eV without RPBE)", "signs": "agree"}, "desorption": {"about": "Whole, by detailed balance with an ideal gas, assuming that every collision sticks with no barrier, on 15 sites a nm². It may react sooner. The adsorbate's atoms vibrate harmonically on a rigid slab, with imaginary modes and those under 50 cm⁻¹ raised to that, which understates the entropy of what is loosely bound.", "°C": [200, 300, 400], "rev-vdW-DF2_zero_point_change_on_adsorbing_eV": 0.05, "free_energy_of_adsorption_at_10_Pa_eV": {"rev-vdW-DF2": [-1.18, -0.92, -0.66], "r²SCAN+rVV10": [-1.67, -1.41, -1.15], "optB88-vdW": [-1.12, -0.86, -0.6], "RPBE": [-0.66, -0.4, -0.14]}, "log10_rate_constant_per_s": {"rev-vdW-DF2": [-8.6, -4.1, -1.0], "r²SCAN+rVV10": [-13.8, -8.4, -4.7], "optB88-vdW": [-7.9, -3.6, -0.6], "RPBE": [-3.0, 0.5, 2.9], "range": [10.8, 8.9, 7.6], "range_without_RPBE": [5.9, 4.8, 4.1]}}, "in_rev-vdW-DF2": {"bonded": "F to 1 Ti; Si to 3 Si and 2 Ti", "bonds_to_the_slab_Å": {"F1–Ti(s)": [2.08], "Si2–Si(s)": [2.35, 2.41, 2.61], "Si2–Ti(s)": [2.79, 2.91]}, "own_bonds_Å": {"F1–Si2": 1.81, "Si2–F3": 1.62}, "bader_charge_e": -0.52, "bader_charges_e": {"F1": -0.83, "Si2": 1.17, "F3": -0.86}, "work_function_eV": {"clean": 4.38, "with_it": 4.84}, "d_band_centre_of_the_bonded_atoms_when_clean_eV": 0.95, "largest_move_of_a_slab_atom_Å": 0.16, "wavenumbers_cm-1": "68 112 148 191 226 312 351 463 806", "poses_and_their_eV_above_it_on_the_structures_mesh": [["F to 1 Ti; Si to 3 Si and 2 Ti", 0.0], ["Si to 3 Si and 2 Ti; F to 1 Ti", 0.18], ["F to 1 Ti; Si to 1 Si and 2 Ti", 0.33]], "structure_Å": "F1 0.00 0.00 1.90; Si2 -1.61 -0.36 1.14; F3 -2.27 -0.73 2.58; Ti(s) 0.83 0.42 0.04; Si(s) -0.62 -1.60 -0.68; Si(s) -3.57 -0.35 -0.58; Si(s) -1.86 1.66 -0.02; Ti(s) -2.82 -2.71 -0.08"}, "run_times": ["a search for a fragment's poses with the learned potential PET-MAD (75 atoms): 306 s on 16 vCPUs (Intel Xeon).", "relaxations with a learned potential, and not DFT (75 atoms): 23 s on one shared H100.", "rev-vdW-DF2 relaxation of a slab, 5 runs (72 to 75 atoms): 31 to 84 s each on 16 vCPUs (AMD EPYC).", "rev-vdW-DF2 single point on a slab, with a search for lower electronic states, 3 runs (72 to 75 atoms): 14 to 344 s each on 16 vCPUs (AMD EPYC).", "r²SCAN+rVV10 single point on a slab, with a search for lower electronic states, 2 runs (72 to 75 atoms): 104 to 307 s each on 16 vCPUs (AMD EPYC).", "optB88-vdW single point on a slab, with a search for lower electronic states, 2 runs (72 to 75 atoms): 31 to 104 s each on 16 vCPUs (AMD EPYC, Intel Xeon).", "RPBE single point on a slab, with a search for lower electronic states, 2 runs (72 to 75 atoms): 28 to 40 s each on 16 vCPUs (AMD EPYC, Intel Xeon).", "rev-vdW-DF2 force constants of an adsorbate by finite differences in the DFT code (75 atoms): 223 s on 16 vCPUs (AMD EPYC)."]}